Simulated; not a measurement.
{"formula": "Ca2FeAl2Si4BO16", "space_group": "P-1", "property": "band gap", "method": {"name": "HSE06, without phonons or spin–orbit coupling", "program": "dft", "known_error": "In our tests on 44 magnetic insulators of 3d metals, HSE06 missed the measured gap, mostly an edge of absorption, by 0.7 eV on average, and was usually too wide."}, "notes": ["The least direct gap is taken within one spin.", "HSE06's band edges were sought on its k-mesh, at points where the ground state's bands lie at or near their edges, and where its own levels pointed to a narrower gap. So a place that symmetry doesn't fix is usually taken from those bands, and is only rough.", "Excitations within a partly filled d shell can absorb light far below this gap.", "Coordinates of k are in the reciprocal axes of the conventional cell.", "The remaining notes are on the crystal's structure and ground state.", "r²SCAN+U can choose the wrong magnetic order, or give one to a crystal that really has none."], "caution": "The crystal's structure or ground state is in some doubt; see the notes after the results.", "values": {"band_gap_eV": 2.54, "gap_type": "indirect, but nearly direct", "valence_top_at": "zone-boundary point k = (0, 0.5, 0)", "conduction_bottom_at": "zone-boundary point k = (0.5, 0, 0.5)", "least_direct_gap_eV": 2.57, "least_direct_gap_at": "near k = (0.17, 0.39, 0.23)", "sizes_of_the_largest_moments_within_atomic_spheres_μB": {"Fe": 3.99, "O": 0.13}}, "structure": {"cell": {"a": 7.193, "b": 8.987, "c": 9.006, "alpha": 87.97, "beta": 77.21, "gamma": 81.17}, "sites": [["Ca", "2i", 0.1718, 0.4007, 0.0927], ["Ca", "2i", 0.2358, 0.8816, 0.6738], ["Fe", "2i", 0.232, 0.6229, 0.3825], ["Al", "2i", 0.0555, 0.2391, 0.8136], ["Al", "2i", 0.3418, 0.0861, 0.9424], ["Si", "2i", 0.2115, 0.2714, 0.4474], ["Si", "2i", 0.2181, 0.9806, 0.2736], ["Si", "2i", 0.2967, 0.5115, 0.7329], ["Si", "2i", 0.3507, 0.7363, 0.9828], ["B", "2i", 0.4659, 0.2111, 0.6299], ["O", "2i", 0.0215, 0.933, 0.2513], ["O", "2i", 0.0486, 0.3113, 0.6026], ["O", "2i", 0.1015, 0.1908, 0.9983], ["O", "2i", 0.1213, 0.4381, 0.8358], ["O", "2i", 0.1375, 0.1421, 0.3625], ["O", "2i", 0.2092, 0.6737, 0.1366], ["O", "2i", 0.2302, 0.4178, 0.3394], ["O", "2i", 0.2294, 0.6221, 0.6013], ["O", "2i", 0.2805, 0.8939, 0.9076], ["O", "2i", 0.3205, 0.8551, 0.3856], ["O", "2i", 0.3299, 0.1442, 0.7383], ["O", "2i", 0.3734, 0.6103, 0.8477], ["O", "2i", 0.386, 0.0044, 0.13], ["O", "2i", 0.4246, 0.2016, 0.4778], ["O", "2i", 0.4434, 0.2633, 0.9785], ["O", "2i", 0.4745, 0.376, 0.6619]], "relaxed_in": "r²SCAN+U (U = 2.5 eV on Fe)", "starting_structure": "a calculated one from the Alexandria database"}, "ground_state": {"method": "r²SCAN+U", "program": "dft", "energy_above_hull_meV_per_atom": 55, "band_gap_eV": 1.42, "magnetic_order": "ferromagnetic", "kind_of_order_is_decided_in_this_method": false}, "notes_on_the_results": {"notes": ["Both edges belong to the minority spin.", "The remaining notes are on the crystal's structure and ground state.", "The magnetic order is undecided, since the lowest states are too close to rank with confidence."]}, "run_times": {"this_property": ["HSE06 single point with band energies (52 atoms, 12 k-points, bands at 7 k-points, spin-polarised): 99 s on 16 vCPUs (AMD EPYC)."]}}